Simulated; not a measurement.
{"formula": "FeAl2B2", "space_group": "P4/mbm", "property": "plasma frequency and Fermi velocity", "method": {"name": "r²SCAN", "program": "The DFT code and BoltzTraP2 26.3.1", "known_error": "In our tests on 28 metals, its plasma frequencies missed the measured ones by 13% in the median and were mostly too high, most of all in the magnets Fe and FeSn, at 1.7 and 2.6 times the measured."}, "notes": ["BoltzTraP2 interpolated the bands from 294 irreducible k-points. The sums over the Fermi surface are at 300 K, without spin–orbit coupling. The plasma frequency is Drude's, unscreened. All electrons are taken to have one mean free path λ, which isn't calculated. Correlations that make electrons heavier are left out.", "These are the figures of the magnetic order that is given, and can change much with that order.", "The remaining notes are on the crystal's structure and ground state.", "r²SCAN puts the magnetic metals Cr, Fe and Co too low in energy beside many of their compounds, so one that has been made can seem unstable, most of all where that element is among its competing phases.", "r²SCAN can give a metal moments that are too large, or that the real one lacks, and can choose the wrong order."], "caution": "The crystal's structure or ground state is in some doubt; see the notes after the results.", "structure": {"cell": {"a": 5.497, "c": 3.153}, "sites": [["Fe", "2a", 0, 0, 0], ["Al", "4h", 0.1855, 0.6855, 0.5], ["B", "4g", 0.3906, 0.8906, 0]], "relaxed_in": "r²SCAN", "starting_structure": "a calculated one from the Alexandria database"}, "values": {"plasma_frequency_eV": 4.0, "rms_fermi_velocity_1e5_m_per_s": 4.38, "resistivity_times_mean_free_path_1e-16_ohm_m2": 14.5, "lowest_plasma_frequency_eV": 3.56, "highest_plasma_frequency_eV": 4.76, "resistivity_times_mean_free_path_along_best_axis_1e-16_ohm_m2": 10.3, "resistivity_times_mean_free_path_along_worst_axis_1e-16_ohm_m2": 18.3}, "ground_state": {"method": "r²SCAN", "program": "dft", "energy_above_hull_meV_per_atom": 66, "magnetic_order": "antiferromagnetic", "kind_of_order_is_decided_in_this_method": false}, "notes_on_the_results": {"notes": ["The plasma frequency is 3.56 eV in the ab plane and 4.76 along c, with a root mean square of 4.00.", "The resistivity times λ is 18.3 × 10⁻¹⁶ Ω m² in the ab plane and 10.3 along c, with a harmonic mean of 14.5.", "The remaining notes are on the crystal's structure and ground state.", "The magnetic order is undecided, since the lowest states are too close to rank with confidence."]}, "run_times": {"this_property": ["r²SCAN single point with band energies, 3 runs (10 atoms, 900 k-points, spin-polarised): from 10 s (bands at 111 k-points) to 13 s (bands at 320 k-points) on 16 vCPUs (AMD EPYC), summing to 35 s.", "BoltzTraP2, band interpolation and Boltzmann transport, 2 runs (10 atoms, 12 bands): 5 s (294 irreducible k-points) and 6 s (111 irreducible k-points) on 4 vCPUs (AMD EPYC).", "Together these used 10 vCPU-minutes."]}}